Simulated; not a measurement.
{"formula": "HfMnB4", "space_group": "P6/mmm", "property": "electric field gradients and quadrupole couplings", "method": {"name": "r²SCAN", "program": "dft", "known_error": "In our tests on 74 crystals, none a known magnet or with a U, 83 quadrupole couplings lay typically 10% from the measured ones, but small ones can be far off, and in four salts with nearly degenerate d orbitals Fe's Mössbauer splittings were mostly 1.6 to 3 times too large."}, "notes": ["The gradients are for atoms at rest. Vzz is the tensor's principal value of largest size. A coupling is the size of eQVzz/h, for the isotope's tabulated quadrupole moment Q (Stone, IAEA, INDC(NDS)-0833, 2021).", "Spin–orbit coupling is left out, which can move the gradients at and beside Hf. In our tests it moved some heavy elements' by next to nothing, and Bi's in Bi₂Se₃ by over half.", "The gradients are those of the magnetic state, whose order, uneven filling of the orbitals or slight distortion can give a site a gradient or an asymmetry that the structure's symmetry forbids. Where it makes a site's atoms differ, the largest is given. An NQR line leaves out the hyperfine field of that order, which would split it.", "The remaining notes are on the crystal's structure and ground state.", "r²SCAN can give a metal moments that are too large, or that the real one lacks, and can choose the wrong order."], "caution": "Some of these results are doubtful; see the notes after them.", "values": {"sites": {"Hf": {"Vzz_1e21_V_per_m2": 11.9, "asymmetry": 0.0, "isotope": "177Hf", "quadrupole_coupling_size_MHz": 969, "highest_NQR_line_MHz": 208}, "Mn": {"Vzz_1e21_V_per_m2": 1.82, "asymmetry": 0.0, "isotope": "55Mn", "quadrupole_coupling_size_MHz": 14.5, "highest_NQR_line_MHz": 4.36}, "B": {"Vzz_1e21_V_per_m2": 0.64, "asymmetry": 0.0, "Vzz_axis": "along c", "isotope": "11B", "quadrupole_coupling_size_MHz": 0.632, "highest_NQR_line_MHz": 0.316}}}, "structure": {"cell": {"a": 3.082, "c": 6.459}, "sites": [["Hf", "1a", 0, 0, 0], ["Mn", "1b", 0, 0, 0.5], ["B", "4h", "1/3", "2/3", 0.268]], "relaxed_in": "r²SCAN", "starting_structure": "a calculated one from the Open Quantum Materials Database"}, "ground_state": {"method": "r²SCAN", "program": "dft", "energy_above_hull_meV_per_atom": 30, "magnetic_order": "antiferromagnetic"}, "notes_on_the_results": {"notes": ["By Löwdin's projections, B's p orbital along the axis of Vzz holds 0.89 electrons, and the two across it 0.89 each on average. These counts move charge from anions to cations, so they compare only between sites with like neighbours, and to about 0.03 electron. In our tests an imbalance of under 0.2 electron followed the gradient poorly.", "At Hf and Mn, a coarser mesh of k-points may change the gradient by up to a quarter, or by 0.04 × 10²¹ V/m² where it is small."]}, "run_times": {"this_property": ["r²SCAN single point with electric field gradients, 2 runs (12 atoms, spin-polarised): 14 s (1,024 k-points) and 26 s (2,205 k-points) on 16 vCPUs (Intel Xeon).", "r²SCAN single point (12 atoms, 1,024 k-points, spin-polarised): 9 s on 16 vCPUs (AMD EPYC).", "Together these used 13 vCPU-minutes."]}}